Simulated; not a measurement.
{"formula": "CaYCr2O8", "space_group": "F222", "property": "band gap and magnetic moments under pressure", "method": {"name": "r²SCAN+U (U = 1 eV on Cr), from cells of slightly less and more volume with the shape and atoms relaxed, at 0 K", "program": "dft", "known_error": "In our tests of r²SCAN on nine mostly stiff crystals without moments, the gap's dE/d ln V was on average 1.0 eV from the measured one and its dE/dP 7 meV per GPa, though a soft crystal's error per GPa can be many times that, and those tests say nothing of a magnet's slopes."}, "notes": ["The remaining notes are on the crystal's structure and ground state.", "r²SCAN+U can choose the wrong magnetic order, or give one to a crystal that really has none.", "With a U, an order of the d orbitals can distort a crystal far more than it really does."], "caution": "Some of these results are doubtful; see the notes after them.", "structure": {"cell": {"a": 6.251, "b": 10.078, "c": 10.126}, "sites": [["Ca", "4a", 0, 0, 0], ["Y", "4d", 0.25, 0.25, 0.75], ["Cr", "4b", 0, 0, 0.5], ["Cr", "4c", 0.25, 0.25, 0.25], ["O", "16k", 0.0854, 0.161, 0.1602], ["O", "16k", 0.1662, 0.0911, 0.596]], "relaxed_in": "r²SCAN+U (U = 1 eV on Cr)", "starting_structure": "a calculated one from the Alexandria database"}, "values": {"gap_slope_with_pressure_meV_per_GPa": 2.2, "gap_slope_with_log_volume_eV": -0.25, "least_direct_gap_slope_with_log_volume_eV": 0.51, "log_moment_slope_with_log_volume": 0.2, "hydrostatic_bulk_modulus_GPa": 110}, "ground_state": {"method": "r²SCAN+U", "program": "dft", "energy_above_hull_meV_per_atom": 21, "band_gap_eV": 0.11, "magnetic_order": "ferromagnetic", "kind_of_order_is_decided_in_this_method": false}, "notes_on_the_results": {"notes": ["With 1% less and more volume (steps of 0.01 in ln V), and the shape and atoms relaxed, in the same magnetic order, the pressure changes by +1.13 and −1.07 GPa, which is a bulk modulus of 110 GPa. Each 1% of volume changes a by 0.23%, b by 0.38% and c by 0.39%.", "The r²SCAN+U gap changes by +3 meV when squeezed and by −2 meV when stretched, so dE/d ln V is −0.25 eV and dE/dP is 2.2 meV per GPa.", "The least direct gap changes by −6 meV when squeezed and by +5 meV when stretched, so its dE/d ln V is 0.51 eV and its dE/dP is −4.6 meV per GPa.", "The integral of the spin density's size, which is 0.11 μB per atom, changes by −0.19% when squeezed and by +0.20% when stretched, so d ln m/d ln V is 0.20. The net moment doesn't change.", "A slope of under 1 eV in the volume is within the method's error, so even its sign is unsure.", "The remaining notes are on the crystal's structure and ground state.", "The crystal's structure is within 0.1 Å of space group I-4m2.", "The crystal's relaxation began in space group I-4m2 with 12 atoms in the primitive cell, and didn't keep that symmetry.", "The magnetic order is undecided, since the lowest states are too close to rank with confidence.", "In our tests on oxides of tetravalent or pentavalent Cr, so narrow a gap in r²SCAN with a U was typically a quarter of HSE06's. So it may be several times too narrow, though the only one that we could set against measurement was too wide."]}, "run_times": {"this_property": ["r²SCAN+U relaxation in a fixed cell, 6 runs (12 atoms, 240 k-points, spin-polarised): from 18 s (1 step) to 65 s (4 steps) on 16 vCPUs (AMD EPYC), summing to 3.2 min.", "r²SCAN+U single point with band energies, 3 runs (12 atoms, 240 k-points, bands at 151 k-points, spin-polarised): 26 to 29 s each on 16 vCPUs (AMD EPYC), summing to 82 s.", "Together these used 73 vCPU-minutes."]}}